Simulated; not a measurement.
{"formula": "Sc5Ru2", "space_group": "C2/c", "property": "relaxed structure and formation energy", "method": {"name": "r²SCAN", "program": "dft", "known_error": "On alloys and other crystals with few anions or none in our tests, it missed measured formation enthalpies by 0.05 eV per atom and volumes by 1.5% on average. Its competing phases and elements may have used any of our builds. Put on one zero, their energies agreed within 0.13 meV per atom in nine of ten, but about one magnetic run in fifty ended in another state."}, "notes": ["A learned potential took the relaxation's first steps, and DFT finished it. No distortion of lower symmetry was looked for, except any that an order of spins or orbitals brings, so the crystal may be unstable against one.", "The hull is built from a list of measured and predicted phases of these elements, in the same method. Most of those were relaxed by a learned potential and then loosely by DFT, which in a few left the potential's cell as it was.", "In our tests the cohesive energies of 22 transition metals missed by 0.4 eV per atom on average, and a compound carries its elements' errors in proportion.", "The states at the Fermi level are averaged over about 0.1 eV.", "A label such as Sc1 counts that element's sites, in the structure's order.", "The formation energy is relative to hcp Sc (ferromagnetic in r²SCAN, unlike the real metal; the moments lower that metal by about 40 meV per Sc atom) and hcp Ru.", "Our list of phases has no other structure of this formula, so none was compared."], "values": {"formation_energy_eV_per_atom": -0.4, "energy_above_hull_meV_per_atom": 39, "cohesive_energy_eV_per_atom": 5.08, "band_gap_eV": 0.0, "states_at_fermi_level_per_eV_per_atom": 0.83, "unenhanced_sommerfeld_coefficient_mJ_per_K2_per_mol_of_atoms": 1.95, "density_g_per_cm3": 4.86, "volume_Å3_per_atom": 20.83, "magnetic_order": "none", "dimensions_of_bonding": 3, "is_polar": false, "nearest_neighbours_Å": {"Sc–Ru": 2.56}, "neighbours": {"Sc1": "4 Ru (2 at 2.70 and 2 at 2.75 Å) and 10 Sc at 3.16 to 3.59 Å", "Sc2": "3 Ru (1 at 2.56, 1 at 2.63 and 1 at 3.14 Å, the nearest two 136° apart) and 9 Sc at 3.20 to 3.58 Å", "Sc3": "3 Ru (1 at 2.65, 1 at 2.71 and 1 at 2.80 Å) and 10 Sc at 3.16 to 3.58 Å", "Ru": "8 Sc (7 at 2.56 to 2.80 and 1 at 3.14 Å)"}, "lowest_mixture_of_other_formulas": [{"formula": "Sc11Ru4", "space_group": "Fm-3m", "share_of_atoms": 0.714, "formation_energy_eV_per_atom": -0.411, "structure_is_from": "the Materials Project"}, {"formula": "Sc2Ru", "space_group": "I4/mmm", "share_of_atoms": 0.286, "formation_energy_eV_per_atom": -0.506, "structure_is_from": "OQMD"}], "energy_above_that_mixture_meV_per_atom": 39}, "structure": {"cell": {"a": 14.612, "b": 5.851, "c": 6.879, "beta": 97.41}, "sites": [["Sc", "4e", 0, 0.0868, 0.25], ["Sc", "8f", 0.0931, 0.3802, 0.9149], ["Sc", "8f", 0.2179, 0.0773, 0.3169], ["Ru", "8f", 0.1106, 0.2121, 0.5781]], "relaxed_in": "r²SCAN", "before_relaxation": {"source": "a calculated one from the Alexandria database", "space_group": "C2/c", "cell": {"a": 14.577, "b": 5.839, "c": 6.944, "beta": 97.4}, "sites": [["Sc", "4e", 0, 0.0908, 0.25], ["Sc", "8f", 0.0929, 0.3772, 0.9173], ["Sc", "8f", 0.2187, 0.0781, 0.3169], ["Ru", "8f", 0.1099, 0.2102, 0.5787]]}}, "notes_on_the_results": {"notes": ["The relaxed crystal is itself among the listed phases, one built by analogy with a form of Lu₅Ru₂.", "No lower state came from starting with parallel or opposed spins."]}, "run_times": {"relaxation_and_ground_state": ["The learned potential PET-MAD, first guess at the structure, which DFT may not use (14 atoms): 15 s on 4 vCPUs (AMD EPYC).", "r²SCAN single point, 2 runs (14 atoms): 18 s (120 k-points, light settings) and 37 s (36 k-points, spin-polarised) on 4 vCPUs (AMD EPYC).", "r²SCAN single point, 11 runs (14 atoms): from 12 s to 29 s (both of those: 120 k-points, spin-polarised, light settings) on 16 vCPUs (AMD EPYC), summing to 3.2 min.", "r²SCAN relaxation (14 atoms, 162 k-points, 6 steps): 21 s on 16 vCPUs (AMD EPYC).", "r²SCAN single point with band energies (14 atoms, 162 k-points, bands at 236 k-points): 23 s on 16 vCPUs (AMD EPYC).", "Together these used 67 vCPU-minutes."]}}